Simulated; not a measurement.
{"formula": "CaNi3Ge2", "space_group": "P6/mmm", "property": "plasma frequency and Fermi velocity", "method": {"name": "r²SCAN", "program": "The DFT code and BoltzTraP2 26.3.1", "known_error": "In our tests on 28 metals, its plasma frequencies missed the measured ones by 13% in the median and were mostly too high, most of all in the magnets Fe and FeSn, at 1.7 and 2.6 times the measured."}, "notes": ["BoltzTraP2 interpolated the bands from 1152 irreducible k-points. The sums over the Fermi surface are at 300 K, without spin–orbit coupling. The plasma frequency is Drude's, unscreened. All electrons are taken to have one mean free path λ, which isn't calculated. Correlations that make electrons heavier are left out."], "caution": "The crystal's structure or ground state is in some doubt; see the notes after the results.", "values": {"plasma_frequency_eV": 4.92, "rms_fermi_velocity_1e5_m_per_s": 4.39, "resistivity_times_mean_free_path_1e-16_ohm_m2": 10.3, "lowest_plasma_frequency_eV": 3.79, "highest_plasma_frequency_eV": 6.61, "resistivity_times_mean_free_path_along_best_axis_1e-16_ohm_m2": 6.74, "resistivity_times_mean_free_path_along_worst_axis_1e-16_ohm_m2": 14.1}, "structure": {"cell": {"a": 5.297, "c": 3.669}, "sites": [["Ca", "1a", 0, 0, 0], ["Ni", "3g", 0.5, 0, 0.5], ["Ge", "2c", "1/3", "2/3", 0]], "relaxed_in": "r²SCAN", "starting_structure": "a calculated one from the Alexandria database"}, "ground_state": {"method": "r²SCAN", "program": "dft", "energy_above_hull_meV_per_atom": 41, "magnetic_order": "none"}, "notes_on_the_results": {"notes": ["The plasma frequency is 3.79 eV in the ab plane and 6.61 along c, with a root mean square of 4.92. On their own k-mesh, these sums have 0.71 states per eV and atom at the Fermi level.", "The resistivity times λ is 14.1 × 10⁻¹⁶ Ω m² in the ab plane and 6.74 along c, with a harmonic mean of 10.3.", "The remaining notes are on the crystal's structure and ground state.", "The crystal lies 41 meV per atom above another structure of this formula, one built by analogy with a form of SrNi₃Ge₂, in space group P6_3/mmc."]}, "run_times": {"this_property": ["r²SCAN single point with band energies, 5 runs (6 atoms, 704 k-points): from 10 s (bands at 84 k-points) to 18 s (bands at 320 k-points) on 4 vCPUs (AMD EPYC), summing to 70 s.", "r²SCAN single point with band energies, 2 runs (6 atoms, 704 k-points): 5 s (bands at 429 k-points) and 9 s (bands at 1,152 k-points) on 16 vCPUs.", "BoltzTraP2, band interpolation and Boltzmann transport, 4 runs (6 atoms, 4 bands): from 5 s (84 irreducible k-points) to 14 s (1,152 irreducible k-points) on 4 vCPUs (Intel Xeon), summing to 32 s.", "Together these used 11 vCPU-minutes."]}}